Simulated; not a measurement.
{"formula": "La6As3PS2", "space_group": "C2/m", "property": "surface energy and work function", "of": {"face": "(0 0 1)", "termination": "half a plane of As, with La at 0.69 Å and S at 1.37 Å beneath it as cut"}, "method": {"name": "r²SCAN+rVV10 on a slab", "program": "dft", "known_error": "In our r²SCAN tests, work functions were 0.2 eV too low on average and up to 0.7 (37 faces of 16 crystals), and five elements' mean surface energies within 21% of measurement; compounds' are untested."}, "notes": ["The surface stress is rough: in our test on one face of a metal, it went from 0.8 to 1.9 N/m with the mesh and the thickness.", "The cut leaves half of one plane on each side, and a face that ends in a whole plane can have very different values.", "The slab is bare and stoichiometric. A learned potential (PET-OMat) chose its cut and starting positions, from which r²SCAN+rVV10 relaxed it. A reconstruction may have been missed, and no other thickness was tried."], "structure": {"cell": {"a": 18.639, "b": 4.286, "c": 8.552, "beta": 103.04}, "sites": [["La", "4i", 0.1647, 0, 0.5821], ["La", "4i", 0.1662, 0, 0.0828], ["La", "4i", 0.4997, 0, 0.2546], ["As", "2a", 0, 0, 0], ["As", "4i", 0.3324, 0, 0.6682], ["P", "2c", 0, 0, 0.5], ["S", "4i", 0.3323, 0, 0.165]], "relaxed_in": "r²SCAN+rVV10", "starting_structure": "a calculated one from the Alexandria database", "slab": {"atoms": 48, "thickness_A": 16.7, "surface_cell": {"a": 8.57, "b": 9.56, "gamma": 77.1}}}, "values": {"surface_energy_J_per_m2": 1.38, "work_function_eV": 2.93, "tensile_surface_stress_averaged_over_directions_N_per_m": 0.2, "outer_atoms_move_out_from_slab_middle_A": {"As": -0.1}}, "ground_state": {"method": "r²SCAN+rVV10", "program": "dft", "energy_above_hull_meV_per_atom": 7, "magnetic_order": "none"}, "notes_on_the_results": {"notes": ["The cut breaks 10.0 La–S (3.02 Å) and 7.5 La–As (3.02 to 3.06 Å) bonds per nm², for the two new faces together.", "Another cut of this face gives 1.5 J/m², as the mean of its two sides."]}, "run_times": {"this_property": ["The learned potential PET-OMat, first guess at the structure, which DFT may not use (12 atoms): 7 s on 4 vCPUs (Intel Xeon).", "The learned potential PET-OMat, screening and relaxations of candidate slabs, 3 runs (at most 112 atoms): from 24 s (1 face) to 2.8 min (17 faces) on 16 vCPUs, summing to 3.7 min.", "r²SCAN+rVV10 relaxation in a fixed cell, 4 runs (cell with vacuum): from 35 s (24 atoms, 45 k-points, 4 steps) to 1.8 min (48 atoms, 20 k-points, 6 steps) on 16 vCPUs, summing to 4.2 min.", "r²SCAN+rVV10 single point, 8 runs: from 44 s (12 atoms, 624 k-points) to 2.6 min (24 atoms, 91 k-points, cell with vacuum) on 16 vCPUs, summing to 13 min.", "Together these used 5.5 vCPU-hours.", "These runs were for 4 cuts of its faces together."]}}